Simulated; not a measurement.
{"conductor": "Al (fcc)", "boundary": "Σ11 (113)[1-10] symmetric tilt boundary", "disorientation_deg": 50.5, "guest": "H", "series": ["The resistance that guests add to the Σ11 (113)[1-10] symmetric tilt boundary of Al (fcc)", "The resistance that H adds to conductors' grain boundaries"], "method": "Landauer transmission at zero bias between two semi-infinite perfect crystals, from plane-wave PAW DFT in our DFT code, in r²SCAN, PBEsol and LAK (the meta-GGA of Lebeda, Aschebrock and Kümmel), all on one structure. The junction's potential comes from a slab of 40 atoms, with about 15 Å or more of each crystal, k-points that span 38 Å or more, a Gaussian smearing of 0.1 eV and no search for lower electronic states. Each crystal's potential comes from a bulk run of its own. The plane waves fade out smoothly around 510 eV in r²SCAN, 480 eV in PBEsol and 570 eV in LAK. The conductance per area, G, is averaged over the electrons' energies at 300 K, with the atoms at rest, and is summed over 2,378 inequivalent k-points in r²SCAN, which the program refined. With G₁ and G₂ the perfect crystals' ballistic conductances, the specific resistance is 1/G − (1/G₁ + 1/G₂)/2, a formula that takes the arriving electrons' directions to be randomised. 1 fΩ m² is 10⁻¹⁵ Ω m². Those sizes and methods are of the cell with 7.56 guests per nm². The clean boundary has the same cutoffs, in its own repeat.", "structure_found_by": "The clean boundary is flat, ordered and at 0 K. 2,033 trials on interatomic potentials, ranked by the learned potential PET-MAD, proposed its forms. r²SCAN relaxed the best in a periodic bicrystal, whose boundaries are about 13 Å apart, and this is the lowest that ended soundly, or the simplest that ties with it. It was then set between two perfect crystals at r²SCAN's lattice, which were held at the offset of that bicrystal's grains, and r²SCAN relaxed the 18 Å between them again, in a slab with about 7 Å or more of each. At 1.08 guests per nm², a learned potential proposed the guest's sites, r²SCAN relaxed 8 of them, and the lowest sound one was taken. Each denser cell starts from that site in a smaller repeat, with no new search, so it needn't be the lowest form at its coverage, and whether it would form wasn't calculated. Every cell was relaxed as a bicrystal with guests at one of its two boundaries, whose grains could part and slide, and then between perfect crystals as the clean one was. The guests are an ordered array, and not a random one. The dilute guest had no moment over 0.1 μB, so no cell has spin.", "tests": "On 15 ordered grain boundaries in 11 conductors, 25 Å of each crystal in the slab changed the resistance by at most 0.5%. Relaxing a region about 10 Å thicker around each of those boundaries changed its resistance by at most 2%. As a second code, SIESTA with TBtrans repeated 200 of our smaller ordered boundaries in PBEsol, on the same structures and by the same formula. Of those, 95 had a guest, and 183 were drawn at random. It gave no result on 2 more. Our DFT code's whole resistance differed from SIESTA's by a median 1.3%, and by at most 20%. In seven null tests, in which the guest was the host's own atom in a shaken supercell, the resistance came within 1.5% of the clean boundary's, and our margin for a real change is twice that. Without the refined run, what the guests add in the main method moved by a median 0.2% of the clean boundary's resistance, and by at most 3%, in 51 cells of 19 cases. A null test at copper's coherent twin was then 3.6% off, so without that run the margin is 7% at a boundary that reflects under a tenth.", "lab_check": "We found no usable measurement of what a known amount of an impurity adds to a boundary's resistance. On elemental metals' clean boundaries this method missed its lab check, as in earlier studies, since real polycrystals resisted up to several times as much.", "the_dilute_site": {"about": "In r²SCAN, PBEsol and RPBE, on r²SCAN's structures, scaled to each method's lattice, at a fixed length and at 0 K. A negative energy favours the boundary over the guest's lowest site in the bulk. In 20 tests, twice the area moved such an energy by about 0.04 eV on average (3 to 6% of the mean size), and by 0.2 eV at most. The lab check above isn't of these energies.", "sort": "an added atom", "distance_from_the_boundary's_plane_A": 0.0, "segregation_energy_eV": {"r²SCAN": -0.24, "PBEsol": -0.14, "RPBE": -0.17}}, "by_coverage": [{"guests_per_nm2": 1.08, "guests'_spacing_along_their_rows_and_between_those_A": [9.4, 9.9], "doubts": ["Some of these results are doubtful; see the notes after them."], "results": {"r²SCAN": {"specific_resistance_fOhm_m2": 0.358, "conductance_per_fOhm_m2": 0.948, "perfect_crystal's_ballistic_conductance_per_fOhm_m2": 1.44, "percent_of_channels_reflected": 34.0, "program's_estimate_of_the_k_sum's_error_in_the_conductance_percent": 0.7}, "PBEsol": {"specific_resistance_fOhm_m2": 0.301, "conductance_per_fOhm_m2": 1.041, "perfect_crystal's_ballistic_conductance_per_fOhm_m2": 1.52, "percent_of_channels_reflected": 31.3, "program's_estimate_of_the_k_sum's_error_in_the_conductance_percent": 0.8}, "LAK": {"specific_resistance_fOhm_m2": 0.372, "conductance_per_fOhm_m2": 0.9244, "perfect_crystal's_ballistic_conductance_per_fOhm_m2": 1.41, "percent_of_channels_reflected": 34.4, "program's_estimate_of_the_k_sum's_error_in_the_conductance_percent": 0.7}}, "clean_boundary's_specific_resistance_fOhm_m2": {"r²SCAN": 0.347, "PBEsol": 0.29, "LAK": 0.361}, "added_resistance_fOhm_m2": {"r²SCAN": 0.012, "PBEsol": 0.011, "LAK": 0.011}, "added_as_percent_of_the_clean": {"r²SCAN": 3, "PBEsol": 4, "LAK": 3}, "agreement": "All 3 methods with a value have it raise the resistance, by 3% to 4%.", "in_r²SCAN": {"guest's_neighbours_within_1.25_times_its_shortest_bonds_A": {"Al": [1.74, 1.74, 1.81]}, "widening_over_the_clean_boundary_A": 0.03, "grains'_slide_from_the_start_A": 0.01, "largest_change_in_a_distance_under_3.5_A_from_the_start_A": 0.06, "guest's_Bader_charge_e": "left out, as the program doubted its basins"}, "notes_on_the_results": {"doubts": ["In r²SCAN and PBEsol and LAK this cell or the clean one lacks the second, refined self-consistent run, so their difference is less sure."]}}, {"guests_per_nm2": 2.52, "guests'_spacing_along_their_rows_and_between_those_A": [6.3, 6.3], "doubts": ["Some of these results are doubtful; see the notes after them."], "results": {"r²SCAN": {"specific_resistance_fOhm_m2": 0.379, "conductance_per_fOhm_m2": 0.9317, "perfect_crystal's_ballistic_conductance_per_fOhm_m2": 1.44, "percent_of_channels_reflected": 35.3, "program's_estimate_of_the_k_sum's_error_in_the_conductance_percent": 0.7}, "PBEsol": {"specific_resistance_fOhm_m2": 0.319, "conductance_per_fOhm_m2": 1.022, "perfect_crystal's_ballistic_conductance_per_fOhm_m2": 1.52, "percent_of_channels_reflected": 32.6, "program's_estimate_of_the_k_sum's_error_in_the_conductance_percent": 0.7}, "LAK": {"specific_resistance_fOhm_m2": 0.393, "conductance_per_fOhm_m2": 0.9083, "perfect_crystal's_ballistic_conductance_per_fOhm_m2": 1.41, "percent_of_channels_reflected": 35.7, "program's_estimate_of_the_k_sum's_error_in_the_conductance_percent": 0.7}}, "clean_boundary's_specific_resistance_fOhm_m2": {"r²SCAN": 0.347, "PBEsol": 0.29, "LAK": 0.361}, "added_resistance_fOhm_m2": {"r²SCAN": 0.032, "PBEsol": 0.03, "LAK": 0.033}, "added_as_percent_of_the_clean": {"r²SCAN": 9, "PBEsol": 10, "LAK": 9}, "agreement": "All 3 methods with a value have it raise the resistance, by 9% to 10%.", "in_r²SCAN": {"guest's_neighbours_within_1.25_times_its_shortest_bonds_A": {"Al": [1.75, 1.75, 1.81]}, "widening_over_the_clean_boundary_A": 0.07, "grains'_slide_from_the_start_A": 0.0, "largest_change_in_a_distance_under_3.5_A_from_the_start_A": 0.07, "guest's_Bader_charge_e": "left out, as the program doubted its basins"}, "notes_on_the_results": {"doubts": ["In r²SCAN and PBEsol and LAK this cell or the clean one lacks the second, refined self-consistent run, so their difference is less sure."]}}, {"guests_per_nm2": 7.56, "guests'_spacing_along_their_rows_and_between_those_A": [2.8, 4.7], "doubts": ["Some of these results are doubtful; see the notes after them."], "results": {"r²SCAN": {"specific_resistance_fOhm_m2": 0.438, "conductance_per_fOhm_m2": 0.8825, "perfect_crystal's_ballistic_conductance_per_fOhm_m2": 1.44, "percent_of_channels_reflected": 38.6, "program's_estimate_of_the_k_sum's_error_in_the_conductance_percent": 0.7}, "PBEsol": {"specific_resistance_fOhm_m2": 0.372, "conductance_per_fOhm_m2": 0.9699, "perfect_crystal's_ballistic_conductance_per_fOhm_m2": 1.52, "percent_of_channels_reflected": 36.1, "program's_estimate_of_the_k_sum's_error_in_the_conductance_percent": 0.6}, "LAK": {"specific_resistance_fOhm_m2": 0.455, "conductance_per_fOhm_m2": 0.8596, "perfect_crystal's_ballistic_conductance_per_fOhm_m2": 1.41, "percent_of_channels_reflected": 39.1, "program's_estimate_of_the_k_sum's_error_in_the_conductance_percent": 0.6}}, "clean_boundary's_specific_resistance_fOhm_m2": {"r²SCAN": 0.347, "PBEsol": 0.29, "LAK": 0.361}, "added_resistance_fOhm_m2": {"r²SCAN": 0.091, "PBEsol": 0.082, "LAK": 0.094}, "added_as_percent_of_the_clean": {"r²SCAN": 26, "PBEsol": 28, "LAK": 26}, "agreement": "All 3 methods with a value have it raise the resistance, by 26% to 28%.", "in_r²SCAN": {"guest's_neighbours_within_1.25_times_its_shortest_bonds_A": {"Al": [1.78, 1.78, 1.79]}, "widening_over_the_clean_boundary_A": 0.21, "grains'_slide_from_the_start_A": 0.01, "largest_change_in_a_distance_under_3.5_A_from_the_start_A": 0.13, "guest's_Bader_charge_e": "left out, as the program doubted its basins"}, "notes_on_the_results": {"doubts": ["In r²SCAN and PBEsol and LAK this cell or the clean one lacks the second, refined self-consistent run, so their difference is less sure."]}}], "the_boundary": {"about": "In r²SCAN, for the clean boundary in the periodic bicrystal. A bond joins atoms within 3.41 Å. An atom is disturbed if its neighbours lie, as a root mean square, over a tenth of the shortest bond from their places in either grain. So small an energy is sensitive to the k-points. ", "lattice_constants_A": [3.995, 3.995, 3.995], "energy_J_m2": 0.238, "excess_volume_A3_per_A2": 0.19, "repeat's_area_A2": 13.2, "the_boundary's_plane_is": "a mirror", "disturbed_atoms_per_nm2": 22.7, "net_bonds_missing_per_nm2": 7.6, "shortest_distances_A": {"bicrystal": {"Al–Al": 2.67}, "bulk": {"Al–Al": 2.82}}}, "structure_at_7.56_guests_per_nm2": {"guest's_place_among_the_atoms_between_counted_from_0": 7, "repeat_in_the_plane_A": [[2.8246, 0.0, 0.0], [1.4123, 4.6841, 0.0]], "lower_crystal": {"fills_the_heights_below_A": 4.298, "vectors_A": [[-2.8246, 0.0, 0.0], [1.4123, -4.6841, 0.0], [1.4123, -2.1292, 1.2044]], "atoms_A": [["Al", 3.536, 3.601, 7.309]]}, "atoms_between_A": [["Al", 2.124, 3.177, 4.908], ["Al", 0.711, 1.06, 6.109], ["Al", 3.536, 3.607, 7.304], ["Al", 2.124, 1.48, 8.541], ["Al", 2.124, 4.034, 9.685], ["Al", 0.712, 1.935, 10.983], ["Al", 3.536, 4.475, 12.069], ["H", 2.125, 0.772, 13.554], ["Al", 2.124, 2.559, 13.557], ["Al", 3.536, 4.48, 15.042], ["Al", 0.711, 1.939, 16.128], ["Al", 2.124, 4.039, 17.426], ["Al", 2.124, 1.485, 18.571], ["Al", 3.536, 3.613, 19.807], ["Al", 0.711, 1.066, 21.003], ["Al", 2.123, 3.183, 22.204]], "upper_crystal": {"fills_the_heights_above_A": 22.813, "vectors_A": [[2.8246, 0.0, 0.0], [-1.4123, 4.6841, 0.0], [-1.4123, 2.1292, 1.2044]], "atoms_A": [["Al", 3.536, 3.608, 19.802]]}}, "run_times": ["r²SCAN relaxation between two leads, in our DFT code, 2 runs (27 to 28 atoms): 7 to 27 s each on 16 vCPUs (AMD EPYC, Intel Xeon 6975P-C).", "r²SCAN relaxation of a bicrystal and its third vector, in our DFT code, 2 runs (154 to 155 atoms): 8 to 10 s each on one H100.", "r²SCAN relaxation between two leads, in our DFT code, 2 runs (82 to 190 atoms): 13 to 16 s each on one H100.", "r²SCAN transmission in our DFT code, 2 runs (118 to 274 atoms): 95 to 349 s each on one H100.", "PBEsol transmission in our DFT code, 2 runs (118 to 274 atoms): 95 to 308 s each on one H100.", "LAK transmission in our DFT code, 2 runs (118 to 274 atoms): 98 to 392 s each on one H100.", "r²SCAN transmission in our DFT code, 2 runs (39 to 40 atoms): 232 to 643 s each on 16 vCPUs (AMD EPYC, AMD EPYC 9755).", "PBEsol transmission in our DFT code, 2 runs (39 to 40 atoms): 355 to 631 s each on 16 vCPUs (Intel Xeon, Intel Xeon 6975P-C).", "LAK transmission in our DFT code, 2 runs (39 to 40 atoms): 260 to 705 s each on 16 vCPUs (AMD EPYC 9755, Intel Xeon 6975P-C).", "r²SCAN relaxation of a bicrystal and its third vector, in our DFT code, 4 runs (22 to 67 atoms): 10 to 46 s each on 16 vCPUs (AMD EPYC, Intel Xeon)."]}